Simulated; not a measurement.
{"molecule": "ZrCp2", "what": "How bis(cyclopentadienyl)zirconium ionises, takes up an electron and breaks into ions, in the gas", "formula": "C10H10Zr", "ligands": {"Cp": "cyclopentadienyl"}, "about": "Each species is calculated as one molecule in vacuum, in its lowest form found. Molecules are chosen to fill series, and some have never been made.", "series": ["The ions of MCp2, in the gas", "The ions of ZrCpX, in the gas", "The ions of ZrX2, in the gas", "The ions of ZrCp₂₋ₙHₙ, in the gas", "The ions of ZrCp2Meₙ, in the gas", "The ions of ZrCp₂₋ₙMeₙ, in the gas", "The ions of ZrCp₂₋ₙFₙ, in the gas", "The ions of ZrCp2Clₙ, in the gas", "The ions of ZrCp₂₋ₙClₙ, in the gas", "The ions of ZrCp₂₋ₙBrₙ, in the gas", "The ions of ZrCp₂₋ₙ(NH2)ₙ, in the gas", "The ions of ZrCp₂₋ₙ(NMe2)ₙ, in the gas", "The ions of ZrCp₂₋ₙ(OH)ₙ, in the gas", "Ions by the loss of Cp from MCp2, in the gas", "Ions by the loss of Cp from ZrCpX, in the gas", "Ions by the loss of X from ZrCpX, in the gas", "Ions by the loss of X from ZrX2, in the gas", "Ions by the loss of Cp from ZrCp2Meₙ, in the gas", "Ions by the loss of Cp from ZrCp2Clₙ, in the gas"], "method": {"program": "PySCF 2.15.1, with density fitting. Our own code converges most of its orbitals, by direct minimisation, moves the atoms, and does some of its sums in a faster order.", "structures": "Relaxed in ωB97X-D3(BJ) and def2-TZVP (def2-SVP on C and H past 12 atoms), with core potentials beyond Kr, and with diffuse s and p functions for an anion. Differences of its forces gave the harmonic vibrations. Hirshfeld's charges and spins rest on spherical, spin-restricted Hartree–Fock atoms in their ground configurations, with fractional fillings.", "search": "A neutral's shapes, conformers and spins were searched with the learned potential OrbMol-v2, and then with DFT. Each ion was relaxed in its likely spins, first in def2-SVP, from the neutral's structure, from forms that the potential proposed and, with up to 8 atoms, from stretched and bent ones. It's the lowest form that any start reached, even if its bonds changed. Other isomers weren't searched for, and may lie lower.", "energies": "Differences of single points on those structures, with all electrons and scalar relativity (X2C), in x2c-TZVPPall with diffuse s, p and d functions (on H, x2c-TZVPall with a diffuse s). Each electronic state is the lowest found in ωB97X-D3(BJ), and the other methods start from it. Open shells are unrestricted, and so is a singlet where that was found to lower it. The main method is ωB97M-V, whose VV10 term is added after convergence, and B2GP-PLYP is a double hybrid. Each species has the spin that is lowest in ωB97M-V, unless all three other functionals put another lower. PBE0, and r²SCAN more so, tend to spread a hole or an extra electron too widely, which makes such ions too stable. An anion counts only if it holds its electron, in ωB97M-V and at its own structure, since the energy of one that doesn't depends on the basis.", "shared_terms": "Every method's value includes the same spin–orbit shift, from two-component X2C with Boettger's screening, in a split-valence basis, with 30% exact and 70% non-collinear Slater exchange, whose spin part is scaled where a transition metal's spin would otherwise change. In tests that scaling itself lowered a state by up to 0.14 eV (2% of an ionisation energy), and which states had it isn't recorded. The shift can also miss much of a degenerate level's lowering, which matters most in small radicals of heavy metals. Adiabatic values and thresholds are for 0 K, with the same unscaled zero-point energies. Vertical ones have none. An affinity is positive where the anion lies below the neutral.", "neutrals_whose_search_was_refined_in_PBE0-D3(BJ)_in_dft": ["Cp"]}, "checks_against_measurements": ["On 24 measured vertical ionisation energies of transition metals' compounds (d⁰ and d¹⁰ halides and oxides, metallocenes and two carbonyls), ωB97M-V is off by a mean of 0.22 eV (2.3%), which passes the limit of 5% that was set beforehand, as do its trends. It had no case like this one, so this counts as unchecked.", "On 23 measured adiabatic ionisation energies of transition metals' compounds (small oxides, carbonyls, Cp compounds and three monofluorides), ωB97M-V is off by a mean of 0.22 eV (2.9%), which passes the limit of 5% that was set beforehand, as do its trends. It had no case like this one, so this counts as unchecked.", "On 36 measured adiabatic electron affinities of transition metals' compounds (mostly oxides and carbonyls, with only two halides), ωB97M-V is off by a mean of 0.20 eV (9.8%), which passes the limit of 12% that was set beforehand, as do its trends. It had no case like this one, so this counts as unchecked.", "On 14 measured vertical detachment energies (two thirds of them of metal halides' closed-shell anions), ωB97M-V is off by a mean of 0.13 eV (2.7%), but that is too few to judge. It gave no value for 1 more. Its mean signed error is -2.0%, and its largest is 0.22 eV. Its differences between related molecules are 17% off, and 5 of the 5 that are clearly not zero have the right sign. The other methods' mean errors are PBE0-D3(BJ) 11.1% on 14, r²SCAN-D4 15.0% on 14, B2GP-PLYP-D3(BJ) 5.4% on 14, CCSD(T) 1.2% on 14.", "On 16 measured thresholds of dissociative ionisation (of halomethanes, three hydrides and three carbonyls), ωB97M-V is off by a mean of 0.25 eV (2.1%), which passes the limit of 3% that was set beforehand, as do its trends. It had no case like this one, so this counts as unchecked.", "Vertical affinities and the other thresholds have no check of their own."], "check_of_the_search": "120 of these molecules, of up to 25 atoms, were drawn at random and calculated again from other starts, with twice the search. Of 63 main-group ones, 59 kept their ionisation energies and adiabatic affinity within 0.05 eV (about 0.5% of an ionisation energy), and in 1 a value changed by over 0.2 eV or only one search found the ion. Of 57 with a transition metal, 54 kept their ionisation energies and adiabatic affinity within 0.05 eV (about 0.5% of an ionisation energy), and in none a value changed by over 0.2 eV or only one search found the ion.", "check_in_a_second_code": "Psi4 1.11 repeated ωB97M-V's single points for 56 small molecules drawn at random, from its own first guess and with no search for the electronic state. Of 99 adiabatic ionisation energies and affinities, 88 agree within 0.02 eV (about 0.2% of an ionisation energy, or 1% of an affinity), and 9 differ by over 0.1 eV. In 8 of those Psi4's total energies are the higher, as they would be if it stopped in a higher state. The median difference is 0.3 meV. ", "doubts": ["Some of these results are doubtful; see the notes after them."], "ionisation": {"vertical_ionisation_energy": {"eV": {"ωB97M-V": 5.26, "PBE0-D3(BJ)": 5.34, "r²SCAN-D4": 5.42, "B2GP-PLYP-D3(BJ)": 5.27}, "agreement": "They agree on its sign, and span 0.16 eV (3% of ωB97M-V's).", "of_which_eV": {"spin–orbit": 0.0}}, "adiabatic_ionisation_energy": {"eV": {"ωB97M-V": 5.2, "PBE0-D3(BJ)": 5.25, "r²SCAN-D4": 5.32, "B2GP-PLYP-D3(BJ)": 5.19}, "agreement": "They agree on its sign, and span 0.13 eV (2% of ωB97M-V's).", "of_which_eV": {"zero-point": 0.05, "spin–orbit": 0.0}}, "the_ion's_relaxation_from_the_neutral's_structure_in_ωB97M-V_eV": -0.11, "the_orbital_that_is_emptied_in_ωB97M-V": {"percent_on": {"Zr 4d": 78, "C 2p": 19}, "rms_radius_Å": 1.8, "without_that_electron_it_is_a": "doublet"}}, "attachment": {"vertical_electron_affinity": {"eV": {"ωB97M-V": 0.17, "PBE0-D3(BJ)": 0.35, "r²SCAN-D4": 0.43, "B2GP-PLYP-D3(BJ)": 0.27}, "agreement": "They agree on its sign, and span 0.26 eV (153% of ωB97M-V's).", "of_which_eV": {"spin–orbit": 0.0}}, "adiabatic_electron_affinity": {"eV": {"ωB97M-V": 0.27, "PBE0-D3(BJ)": 0.43, "r²SCAN-D4": 0.52, "B2GP-PLYP-D3(BJ)": 0.37}, "agreement": "They agree on its sign, and span 0.25 eV (93% of ωB97M-V's).", "of_which_eV": {"zero-point": 0.06, "spin–orbit": 0.0}}, "anion's_vertical_detachment_energy": {"eV": {"ωB97M-V": 0.21, "PBE0-D3(BJ)": 0.38, "r²SCAN-D4": 0.46, "B2GP-PLYP-D3(BJ)": 0.31}, "agreement": "They agree on its sign, and span 0.25 eV (119% of ωB97M-V's).", "of_which_eV": {"spin–orbit": 0.0}}, "the_ion's_relaxation_from_the_neutral's_structure_in_ωB97M-V_eV": -0.03, "the_extra_electron's_orbital_in_the_relaxed_anion_in_ωB97M-V": {"percent_on": {"Zr 4d": 57, "Zr 5s": 18, "C 2p": 14, "beyond the free atoms' filled and partly filled shells": 12}, "rms_radius_Å": 2.3, "without_that_electron_it_is_a": "triplet"}}, "breaking": {"a_threshold_is": "The least energy that an electron has to bring, for two parts at rest in their lowest forms. An ion can appear later than that, since no barrier or rate of breaking is calculated, and attachment happens only at the molecule's resonances, which aren't calculated either. A negative threshold means that the step gives out energy. To break a bond into neutrals or an ion pair, an electron usually has to excite the molecule first, which can take several eV more than the energy given. Only the breaks that are listed were calculated, and another, such as one within a ligand or the loss of H2 or HX, may need less.", "breaks": [{"parts": [{"species": "ZrCp", "name": "(cyclopentadienyl)zirconium", "spins": {"ZrCp": "quartet", "ZrCp⁺": "triplet", "ZrCp⁻": "triplet"}, "in_ωB97M-V_eV": {"adiabatic ionisation energy": 5.34, "adiabatic electron affinity": 0.64}}, {"species": "Cp", "name": "cyclopentadienyl radical", "spins": {"Cp": "doublet", "Cp⁺": "triplet", "Cp⁻": "singlet"}, "in_ωB97M-V_eV": {"adiabatic ionisation energy": 8.32, "adiabatic electron affinity": 1.78}}], "thresholds": [{"bond dissociation energy at 0 K": "ZrCp2 → ZrCp + Cp", "eV": {"ωB97M-V": 4.92, "PBE0-D3(BJ)": 4.73, "r²SCAN-D4": 4.61, "B2GP-PLYP-D3(BJ)": 5.11}, "agreement": "They agree on its sign, and span 0.50 eV (10% of ωB97M-V's).", "of_which_eV": {"zero-point": -0.18, "spin–orbit": 0.0}}, {"dissociative ionisation": "e⁻ + ZrCp2 → ZrCp⁺ + Cp + 2 e⁻", "eV": {"ωB97M-V": 10.27, "PBE0-D3(BJ)": 10.2, "r²SCAN-D4": 10.11, "B2GP-PLYP-D3(BJ)": 10.43}, "agreement": "They agree on its sign, and span 0.32 eV (3% of ωB97M-V's).", "of_which_eV": {"zero-point": -0.16, "spin–orbit": 0.0}, "dissociation_energy_of_ZrCp2⁺_into_these_in_ωB97M-V_eV": 5.07}, {"dissociative ionisation": "e⁻ + ZrCp2 → ZrCp + Cp⁺ + 2 e⁻", "eV": {"ωB97M-V": 13.24, "PBE0-D3(BJ)": 12.97, "r²SCAN-D4": 12.81, "B2GP-PLYP-D3(BJ)": 13.29}, "agreement": "They agree on its sign, and span 0.48 eV (4% of ωB97M-V's).", "of_which_eV": {"zero-point": -0.1, "spin–orbit": 0.0}, "dissociation_energy_of_ZrCp2⁺_into_these_in_ωB97M-V_eV": 8.04}, {"dissociative attachment": "e⁻ + ZrCp2 → ZrCp⁻ + Cp", "eV": {"ωB97M-V": 4.28, "PBE0-D3(BJ)": 4.11, "r²SCAN-D4": 3.97, "B2GP-PLYP-D3(BJ)": 4.43}, "agreement": "They agree on its sign, and span 0.46 eV (11% of ωB97M-V's).", "of_which_eV": {"zero-point": -0.19, "spin–orbit": 0.0}, "dissociation_energy_of_ZrCp2⁻_into_these_in_ωB97M-V_eV": 4.55}, {"dissociative attachment": "e⁻ + ZrCp2 → ZrCp + Cp⁻", "eV": {"ωB97M-V": 3.14, "PBE0-D3(BJ)": 2.99, "r²SCAN-D4": 2.92, "B2GP-PLYP-D3(BJ)": 3.27}, "agreement": "They agree on its sign, and span 0.35 eV (11% of ωB97M-V's).", "of_which_eV": {"zero-point": -0.17, "spin–orbit": 0.0}, "dissociation_energy_of_ZrCp2⁻_into_these_in_ωB97M-V_eV": 3.41}, {"ion pair": "e⁻ + ZrCp2 → ZrCp⁺ + Cp⁻ + e⁻", "eV": {"ωB97M-V": 8.49, "PBE0-D3(BJ)": 8.47, "r²SCAN-D4": 8.42, "B2GP-PLYP-D3(BJ)": 8.59}, "agreement": "They agree on its sign, and span 0.17 eV (2% of ωB97M-V's).", "of_which_eV": {"zero-point": -0.16, "spin–orbit": 0.0}}]}], "notes": ["In ωB97M-V the lowest dissociative ionisation here is e⁻ + ZrCp2 → ZrCp⁺ + Cp + 2 e⁻, at 10.27 eV. It's the lowest in the other methods too.", "In ωB97M-V the lowest dissociative attachment here is e⁻ + ZrCp2 → ZrCp + Cp⁻, at 3.14 eV. It's the lowest in the other methods too."]}, "structures": [{"species": "ZrCp2", "spin": "triplet", "⟨S²⟩_in_ωB97M-V": 2.0, "spins_relaxed": ["singlet", "triplet"], "electronic_energies_of_other_low_spins_over_this_one_eV": {"singlet": {"ωB97M-V": 0.12, "PBE0-D3(BJ)": 0.16, "r²SCAN-D4": 0.17, "B2GP-PLYP-D3(BJ)": 0.11, "note": "This is a mixture of spins (⟨S²⟩ is 0.88 in ωB97M-V), so the pure singlet's gap may differ much. It's probably about twice as large."}}, "starts_relaxed": {"by the learned potential": 66, "by DFT": 3}, "in_ωB97X-D3(BJ)": {"parts": [{"part": "Zr", "count": 1, "Hirshfeld_charge_e": 0.27, "Hirshfeld_spin": 1.51}, {"part": "Cp", "count": 2, "distances_Å": {"Zr–C": [2.434, 2.434, 2.483, 2.483, 2.488]}, "Hirshfeld_charge_e": -0.14, "Hirshfeld_spin": 0.25}], "angles_degrees": {"Cp–Zr–Cp": [149]}, "zero_point_energy_eV": 4.584, "atoms_Å": "Zr 0.000 0.000 0.000; C 2.408 0.488 -0.359; C 2.278 -0.928 -0.371; C 1.490 -1.313 -1.489; C 1.104 -0.121 -2.165; C 1.670 0.989 -1.469; H 2.993 1.077 0.346; H 2.722 -1.611 0.356; H 1.254 -2.332 -1.794; H 0.512 -0.070 -3.079; H 1.584 2.037 -1.755; C -1.546 1.864 -0.241; C -1.554 1.557 1.150; C -2.111 0.257 1.291; C -2.472 -0.237 0.008; C -2.112 0.759 -0.944; H -1.200 2.798 -0.685; H -1.227 2.212 1.957; H -2.247 -0.274 2.236; H -2.962 -1.186 -0.205; H -2.274 0.699 -2.020"}}, {"species": "ZrCp2⁺", "spin": "doublet", "⟨S²⟩_in_ωB97M-V": 0.75, "spins_relaxed": ["doublet", "quartet"], "starts_relaxed": {"by the learned potential": 44, "by DFT": 5}, "in_ωB97X-D3(BJ)": {"parts": [{"part": "Zr", "count": 1, "Hirshfeld_charge_e": 0.66, "Hirshfeld_spin": 0.8}, {"part": "Cp", "count": 1, "distances_Å": {"Zr–C": [2.412, 2.415, 2.431, 2.457, 2.475]}, "Hirshfeld_charge_e": 0.17, "Hirshfeld_spin": 0.1}, {"part": "Cp", "count": 1, "distances_Å": {"Zr–C": [2.41, 2.42, 2.436, 2.457, 2.462]}, "Hirshfeld_charge_e": 0.17, "Hirshfeld_spin": 0.1}], "angles_degrees": {"Cp–Zr–Cp": [139]}, "zero_point_energy_eV": 4.63, "atoms_Å": "Zr 0.000 0.000 0.000; C 2.341 -0.189 -0.627; C 1.886 -1.528 -0.484; C 0.890 -1.764 -1.461; C 0.738 -0.570 -2.228; C 1.639 0.407 -1.721; H 3.130 0.284 -0.038; H 2.236 -2.250 0.257; H 0.353 -2.700 -1.615; H 0.072 -0.443 -3.082; H 1.805 1.405 -2.130; C -2.015 0.556 1.200; C -2.229 -0.725 0.600; C -2.234 -0.542 -0.807; C -2.044 0.845 -1.080; C -1.922 1.522 0.155; H -2.002 0.769 2.271; H -2.399 -1.666 1.126; H -2.385 -1.323 -1.552; H -2.015 1.306 -2.068; H -1.783 2.598 0.282"}}, {"species": "ZrCp2⁻", "spin": "quartet", "⟨S²⟩_in_ωB97M-V": 3.76, "spins_relaxed": ["doublet", "quartet"], "electronic_energies_of_other_low_spins_over_this_one_eV": {"doublet": {"ωB97M-V": 0.31, "PBE0-D3(BJ)": 0.36, "r²SCAN-D4": 0.35, "B2GP-PLYP-D3(BJ)": 0.26}}, "starts_relaxed": {"by the learned potential": 44, "by DFT": 5}, "in_ωB97X-D3(BJ)": {"parts": [{"part": "Zr", "count": 1, "Hirshfeld_charge_e": -0.02, "Hirshfeld_spin": 2.06}, {"part": "Cp", "count": 2, "distances_Å": {"Zr–C": [2.457, 2.458, 2.5, 2.503, 2.515]}, "Hirshfeld_charge_e": -0.49, "Hirshfeld_spin": 0.47}], "angles_degrees": {"Cp–Zr–Cp": [148]}, "zero_point_energy_eV": 4.522, "atoms_Å": "Zr 0.000 0.000 0.000; C 2.420 0.518 -0.360; C 2.317 -0.902 -0.379; C 1.534 -1.282 -1.507; C 1.135 -0.090 -2.179; C 1.682 1.022 -1.471; H 2.969 1.112 0.370; H 2.758 -1.583 0.348; H 1.293 -2.301 -1.807; H 0.527 -0.038 -3.084; H 1.570 2.073 -1.741; C -1.551 1.889 -0.246; C -1.555 1.587 1.147; C -2.129 0.293 1.308; C -2.495 -0.200 0.023; C -2.132 0.785 -0.940; H -1.181 2.809 -0.701; H -1.189 2.231 1.946; H -2.264 -0.230 2.254; H -2.973 -1.157 -0.184; H -2.288 0.716 -2.018"}}], "notes_on_the_results": {"doubts": ["The doublet of ZrCp lies too close to its quartet to be sure of its spin.", "In ωB97M-V, ZrCp⁻ is a mixture of spins (⟨S²⟩ is 2.20, against 2.00 for a pure triplet), and no energy is corrected for that."]}, "run_times": ["search over shapes, conformers and spins, with the learned potential OrbMol-v2, 2 runs (11 to 21 atoms): 45 to 352 s each on 4 vCPUs (AMD EPYC).", "ωB97X-D3(BJ) relaxations of a neutral species, with its vibrations, and its single points in four functionals and with spin–orbit coupling, and its ions at that structure, its Hartree–Fock orbitals and its dipole in small fields, in PySCF (21 atoms): 1,962 s on 16 vCPUs (Intel Xeon).", "search over the ions' shapes, conformers and spins, with the learned potential OrbMol-v2, 3 runs (10 to 21 atoms): 28 to 400 s each on 4 vCPUs (AMD EPYC).", "ωB97X-D3(BJ) relaxations of a cation, with its vibrations, and its single points in four functionals and with spin–orbit coupling, in PySCF (21 atoms): 1,646 s on 16 vCPUs (AMD EPYC).", "ωB97X-D3(BJ) relaxations of an anion, with its vibrations, and its single points in four functionals and with spin–orbit coupling, in PySCF (21 atoms): 3,270 s on 16 vCPUs (AMD EPYC).", "ωB97X-D3(BJ) relaxations of a neutral species, with its vibrations, and its single points in four functionals and with spin–orbit coupling, and its ions at that structure, its Hartree–Fock orbitals and its dipole in small fields, in PySCF (11 atoms): 787 s on 8 vCPUs (AMD EPYC).", "ωB97X-D3(BJ) relaxations of a cation, with its vibrations, and its single points in four functionals and with spin–orbit coupling, in PySCF (11 atoms): 1,090 s on 8 vCPUs (AMD EPYC).", "ωB97X-D3(BJ) relaxations of an anion, with its vibrations, and its single points in four functionals and with spin–orbit coupling, in PySCF (11 atoms): 2,088 s on 8 vCPUs (AMD EPYC).", "ωB97X-D3(BJ) relaxations of a neutral species, with its vibrations, and its single points in four functionals and with spin–orbit coupling, and its ions at that structure, its Hartree–Fock orbitals and its dipole in small fields, in PySCF (10 atoms): 519 s on 4 vCPUs (AMD EPYC).", "ωB97X-D3(BJ) relaxations of a cation, with its vibrations, and its single points in four functionals and with spin–orbit coupling, in PySCF (10 atoms): 537 s on 4 vCPUs (AMD EPYC).", "ωB97X-D3(BJ) relaxations of an anion, with its vibrations, and its single points in four functionals and with spin–orbit coupling, in PySCF (10 atoms): 441 s on 4 vCPUs (AMD EPYC)."]}